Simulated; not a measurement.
{"formula": "ZnMn2O4", "space_group": "I4_1/amd", "property": "relaxed structure and ground state", "method": {"name": "PBE", "program": "dft", "in_general": "The crystal is relaxed with density functional theory in a plane-wave PAW code, using PBE, a GGA functional, with spin. DFT starts from a learned potential's guess (PET-MAD or PET-OMat) where that lies near the starting structure, and from the starting structure too where the guess goes far. A few collinear magnetic orders are tried wherever a moment survives, and the relaxation keeps the starting symmetry unless such an order lowers it. All this is at 0 K, for perfectly ordered crystals, without zero-point energy, spin–orbit coupling, a Hubbard U or long-range dispersion forces."}, "structure": {"origin_choice": 2, "cell": {"a": 5.732, "c": 9.456}, "sites": [["Zn", "4a", 0, 0.75, 0.125], ["Mn", "8d", 0, 0, 0.5], ["O", "16h", 0, 0.0255, 0.2537]], "relaxed_in": "PBE", "starting_structure": "a measured one from the Crystallography Open Database", "before_relaxation": {"space_group": "I4_1/amd", "origin_choice": 2, "cell": {"a": 5.722, "c": 9.236}, "sites": [["Zn", "4a", 0, 0.75, 0.125], ["Mn", "8d", 0, 0, 0.5], ["O", "16h", 0, 0.023, 0.261]]}}, "values": {"volume_Å3_per_atom": 11.09, "density_g_per_cm3": 5.12, "formation_energy_eV_per_atom": -1.612, "band_gap_eV": 0.93, "least_direct_gap_eV": 1.03, "magnetic_order": "antiferromagnetic", "net_spin_moment_μB_per_formula_unit": 0.0, "largest_atomic_spin_moment_μB": 3.1}, "measured": ["Measured at an unlisted temperature: a = 5.722 Å and c = 9.236 Å (Annales de Chimie, page 301, 1972; COD 9012842). The relaxed volume is 2.7% larger. In the measured cell, the relaxed fractional coordinates put every atom within 0.07 Å of its measured place."], "notes_on_the_results": {"notes": ["Relaxed ZnMn₂O₄: space group I4_1/amd, 14 atoms in the primitive cell, 11.09 Å³ per atom, 5.12 g/cm³", "Neighbours: Zn has 4 O at 1.99 Å [ZnO₄ tetrahedron, angles 105 to 112°]. Mn has 6 O (4 at 1.93 and 2 at 2.33 Å) [MnO₆ octahedron, uneven bonds, angles 84 to 96°]. O has 3 Mn (2 at 1.93 and 1 at 2.33 Å) and 1 Zn at 1.99 Å. The shortest Mn–Mn distance is 2.87 Å, Zn–Mn 3.42 Å and Zn–Zn 3.72 Å.", "Formation energy: −1.612 eV per atom, from hcp Zn (space group P6_3/mmc), α-Mn (space group I-43m, taken as ferrimagnetic, unlike the real metal) and O₂ molecules.", "Magnetism: antiferromagnetic, with no net moment. Spins are opposed in all of the Mn–Mn pairs at 2.87 Å and in half at 3.11 Å. The spins form alternating (110) layers, 2.0 Å apart. The moments within atomic spheres, whose radii are about 0.4 of each atom's shortest bond and so grow with it, are Mn ±3.10, O ±0.04 μB.", "This is the lowest state found from eight collinear starts. On the structure relaxed from parallel spins, rougher runs with fewer k-points give the states these energies in meV per Mn, by the share of Mn–Mn pairs that are opposed: this order (all at 2.87 Å, half at 3.13 Å and all at 5.56 Å), −105; all at 2.87 Å, half at 3.13 Å and none at 5.56 Å, −102; half at 2.87 Å, 3/4 at 3.13 Å and half at 5.56 Å, −80; half at 2.87 Å, half at 3.13 Å and half at 5.56 Å, −65; parallel, 0. With each relaxed and with the full k-points, this state lies 108 meV per Mn below parallel spins. The list leaves out further states, from −58 up.", "This order strains the crystal by up to 0.6%, which is averaged out in the structure above.", "Band gap (PBE): 0.93 eV, indirect, from the zone-boundary point k = (0.5, 0.5, 0) to a point near k = (0.5, 0.47, 0.46). The least direct gap is 1.03 eV, at a point near k = (0.5, 0.47, 0.29). Here k is in the reciprocal axes of the conventional cell."]}, "run_times": {"this_calculation": ["PBE single point, 13 runs (spin-polarised): from 5 s (14 atoms, 75 k-points, light settings) to 23 s (14 atoms, 256 k-points) on 4 vCPUs, summing to 2.6 min.", "PBE single point (14 atoms, 245 k-points, spin-polarised): 11 s on 16 vCPUs (AMD EPYC).", "PBE relaxation (14 atoms, 5×5×5 k-mesh, spin-polarised, 6 steps): 24 s on 4 vCPUs (Intel Xeon).", "PBE relaxation (14 atoms, 75 k-points, spin-polarised, 5 steps): 5 s on 16 vCPUs (AMD EPYC).", "PBE single point with band energies, 3 runs (14 atoms, 245 k-points, spin-polarised): from 6 s (bands at 25 k-points) to 20 s (bands at 245 k-points) on 16 vCPUs (AMD EPYC), summing to 32 s.", "Together these used 25 vCPU-minutes."]}}